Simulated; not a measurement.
{"formula": "SrTiO3", "space_group": "Imma", "property": "Seebeck coefficient against doping and temperature", "of": {"carriers": "holes"}, "method": {"name": "Boltzmann equation at a constant relaxation time, on r²SCAN's bands with spin–orbit coupling", "program": "The DFT code and BoltzTraP2 26.3.1"}, "notes": ["BoltzTraP2 interpolated the bands from 432 k-points that symmetry leaves distinct, and misses further points near the edges by about 1 meV.", "Each mass is that of one parabolic band with as many holes and the same conductivity or Seebeck coefficient.", "The values without an axis are for grains of all orientations side by side.", "While one sign of carrier conducts, the coefficient depends on how the relaxation time changes with energy, and not on its length. The second set of values has scattering in proportion to the density of states, which in doped crystals missed measurements by more, nearly always falling short, and sometimes had the wrong sign.", "Doping only moves the Fermi level in the static crystal's bands, which is crude at 10²¹ per cm³. Phonon drag and polarons are left out, and whether the crystal can be so doped or so heated isn't calculated.", "The remaining notes are on the crystal's structure and ground state.", "The gap in r²SCAN is typically 20 to 30% too narrow, by our tests."], "caution": "Some of these results are doubtful; see the notes after them.", "values": {"net_doping_per_cm3": [1e+18, 1e+19, 1e+20, 1e+21], "seebeck_coefficient_microvolt_per_K": {"300 K": [731, 534, 339, 161], "600 K": [815, 616, 418, 223], "900 K": [852, 653, 455, 257]}, "seebeck_coefficient_with_scattering_by_density_of_states_microvolt_per_K": {"300 K": [628, 431, 246, 126], "600 K": [772, 574, 378, 201], "900 K": [827, 629, 431, 239]}, "seebeck_coefficient_by_axis_microvolt_per_K": {"a": {"300 K": [715, 517, 324, 153], "600 K": [807, 608, 411, 218], "900 K": [845, 647, 449, 252]}, "b": {"300 K": [782, 583, 383, 178], "600 K": [832, 634, 435, 235], "900 K": [864, 666, 468, 269]}, "c": {"300 K": [718, 521, 328, 155], "600 K": [808, 610, 412, 218], "900 K": [846, 648, 449, 252]}}, "conductivity_over_relaxation_time_1e18_per_ohm_m_s": {"300 K": [0.015, 0.15, 1.5, 14], "600 K": [0.014, 0.14, 1.4, 14], "900 K": [0.014, 0.14, 1.4, 14]}, "conductivity_over_relaxation_time_by_axis_1e18_per_ohm_m_s": {"a": {"300 K": [0.017, 0.17, 1.7, 15], "600 K": [0.015, 0.15, 1.5, 15], "900 K": [0.014, 0.14, 1.4, 14]}, "b": {"300 K": [0.0099, 0.099, 1.0, 12], "600 K": [0.012, 0.12, 1.2, 13], "900 K": [0.013, 0.13, 1.3, 13]}, "c": {"300 K": [0.017, 0.17, 1.6, 15], "600 K": [0.015, 0.15, 1.5, 15], "900 K": [0.014, 0.14, 1.4, 14]}}, "fermi_level_below_the_valence_band_top_eV": {"300 K": [-0.14, -0.08, -0.02, 0.06], "600 K": [-0.35, -0.23, -0.11, 0.02], "900 K": [-0.58, -0.4, -0.22, -0.03]}, "conductivity_mass_in_electron_masses": {"300 K": [1.9, 1.9, 1.9, 2.0], "600 K": [2.0, 2.0, 2.0, 2.0], "900 K": [2.1, 2.1, 2.1, 2.1]}, "seebeck_mass_in_electron_masses": {"300 K": [6.3, 6.3, 6.5, 6.8], "600 K": [6.0, 6.0, 6.0, 5.9], "900 K": [5.3, 5.3, 5.3, 5.2]}, "highest_power_factor_over_relaxation_time_1e10_W_per_m_K2_s": {"300 K": 37, "600 K": 69, "900 K": 90}, "doping_at_that_power_factor_per_cm3": {"300 K": 1e+21, "600 K": 1e+21, "900 K": 1e+21}, "seebeck_coefficient_at_that_power_factor_microvolt_per_K": {"300 K": 161, "600 K": 223, "900 K": 257}, "gap_of_these_bands_eV": 2.29}, "structure": {"cell": {"a": 5.522, "b": 7.805, "c": 5.53}, "sites": [["Sr", "4e", 0, 0.25, 0.5003], ["Ti", "4a", 0, 0, 0], ["O", "4e", 0, 0.25, 0.0228], ["O", "8g", 0.25, 0.5115, 0.25]], "relaxed_in": "r²SCAN", "starting_structure": "a calculated one from the Open Quantum Materials Database"}, "ground_state": {"method": "r²SCAN", "program": "dft", "energy_above_hull_meV_per_atom": 0, "magnetic_order": "none"}, "notes_on_the_results": {"notes": ["The bands have a gap of 2.29 eV, against a gap of 2.31 eV without spin–orbit coupling.", "Within 0.3 eV of their top, the valence bands have maxima at Γ (one valley), at Γ (one valley, 0.03 eV lower) and at Γ (one valley, 0.04 eV lower).", "The highest power factor is sought among the dopings of 10¹⁷ to 10²¹ per cm³ that give the coefficient the carriers' own sign, and leave the Fermi level within 0.5 eV of the gap. At 300, 600 and 900 K it is still rising at one of those limits.", "The remaining notes are on the crystal's structure and ground state.", "The crystal's relaxation began in space group Pnma with 20 atoms in the primitive cell, and ended within 0.03 Å of the higher symmetry of space group Imma."], "on_the_method": {"known_error": "In our only tests with gaps over 1 eV in r²SCAN, on three oxides and TiCoSb, whose gaps reach 2.2 eV, it fell short of all 14 measured coefficients, typically by a third."}}, "run_times": {"this_property": ["r²SCAN+SOC single point with band energies, 3 runs (10 atoms, 4×4×4 k-mesh): from 12 s (bands at 58 k-points) to 23 s (bands at 188 k-points) on 16 vCPUs (AMD EPYC), summing to 58 s.", "BoltzTraP2, band interpolation and Boltzmann transport (10 atoms, 12 bands, 432 irreducible k-points): 7 s on 4 vCPUs (AMD EPYC).", "BoltzTraP2, band interpolation and search for valleys (10 atoms, 12 bands, 432 irreducible k-points): 5 s on 4 vCPUs (AMD EPYC).", "Together these used 16 vCPU-minutes."]}}